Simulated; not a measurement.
{"formula": "BaPt2SnSb", "space_group": "P4/nmm", "property": "Bader charges", "method": {"name": "r²SCAN, with Bader's analysis of the density", "program": "our DFT code", "known_error": "In our tests on over 100 crystals, our DFT code's and VASP's mean charges of an element differed by 0.01 e in the median, and by about 0.3 e at most, in perchlorates, where our DFT code's match a calculation with all the electrons."}, "notes": ["Sites are numbered by element in the order of the structure's list, and are given only where an element's atoms differ by 0.05 e or more.", "A Bader charge is not an oxidation state: in a salt it's usually smaller, and in an alloy it also counts how the atoms share the space.", "Our own script averages the atoms' charges, and gives any maximum of the density on a bond between two like atoms of a non-metal or metalloid to those atoms.", "Electrons between the atoms, as in an electride, count as an atom's unless the density has a maximum there.", "The values leave out spin–orbit coupling."], "caution": "The crystal's structure or ground state is in some doubt; see the notes after the results.", "values": {"mean_charges_e": {"Ba": 1.3, "Pt": -1.08, "Sn": 0.51, "Sb": 0.33}, "charges_of_unlike_sites_e": {"Pt1": -0.84, "Pt2": -1.31}, "mean_basin_volumes_Å3": {"Ba": 25.1, "Pt": 25.8, "Sn": 21.3, "Sb": 22.8}}, "structure": {"origin_choice": 2, "cell": {"a": 4.741, "c": 10.747}, "sites": [["Ba", "2c", 0.25, 0.25, 0.2453], ["Pt", "2a", 0.75, 0.25, 0], ["Pt", "2c", 0.25, 0.25, 0.6246], ["Sn", "2b", 0.75, 0.25, 0.5], ["Sb", "2c", 0.25, 0.25, 0.8766]], "relaxed_in": "r²SCAN", "starting_structure": "a calculated one from the Open Quantum Materials Database"}, "ground_state": {"method": "r²SCAN", "program": "our DFT code", "energy_above_hull_meV_per_atom": 13, "magnetic_order": "none"}, "notes_on_the_results": {"notes": ["The remaining notes are on the crystal's structure and ground state.", "Another structure of this formula, one from OQMD in space group P2_1/m, lies 10 meV per atom below the crystal."]}, "run_times": {"this_property": ["Our DFT code, r²SCAN single point with Bader charges (10 atoms, 384 k-points): 58 s on 4 vCPUs (Intel Xeon)."]}}